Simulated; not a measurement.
{"material": "amorphous Al₀.₆Ta₀.₄O₁.₉ on Si", "family": "amorphous insulators on silicon, germanium and other cubic channels", "design": {"channel": "Si", "host": "Al", "guest": "Ta", "share": 0.4, "nitrogen": 0}, "what": "one cell of amorphous Al₀.₆Ta₀.₄O₁.₉", "formula": "Al23Ta15O72", "method": "Quenched from the melt with the learned potential PET-MAD, which also gave the vibrations, and relaxed with its cell in r²SCAN (our DFT code). The gap with vibrations is from one snapshot, so its difference from the gap at rest is noisy. A gap is at Γ. It passes over one filled level for every 20 anions, and up to as many empty ones that are spread over fewer than ten atoms. The optical permittivity is from r²SCAN in VASP.", "check_against_measurements": {"summary": "This method failed its check, against internal photoemission from one group on 12 channels and photoemission from seven groups on silicon. Between channels, a change in the insulator's conduction edge over the channel's valence edge was 0.68 eV off (root mean square), where 0.5 was allowed and predicting no change gives 0.70. A change of insulator was 0.69 eV off for electrons, against 0.64, and 0.87 for holes, against 0.92. Without silica, both were about twice as far off as predicting no change. Against internal photoemission, the conduction edges of insulators other than silica lay 0.5 eV too low on silicon, on average, and 0.5 eV too high on germanium. Barriers for holes were 0.7 eV too high on average, and Al₂O₃'s and HfO₂'s on silicon 0.9 to 2.3 eV too high. Nine of the alloy channels weren't compared, SiGe among them. The channel's gap, which the barrier for electrons subtracts, is unchecked, as are the density, the permittivity and the bonds.", "properties": {}}, "caveats": ["By our own rule, a cell is partly crystallised if its cations' strongest Bragg peak is over half a perfect crystal's. Glassy ones have 0.15 to 0.4 of it, and some lie between.", "The hybrid's gaps of these glasses can miss those of real films by about 2 eV either way. Silica's is 9.9 eV against a measured 8.9 (Afanas'ev and Stesmans, 2000)."], "quench_ps": 13.8, "partly_crystallised": false, "density_g_cm3": 4.733, "optical_permittivity_zz": 3.047, "gap_ev": {"r2scan": 4.244, "hse06": 5.375, "dielectric_dependent_pbe0": 6.905, "dielectric_dependent_pbe0_with_vibrations": 6.418}, "cations": {"Al": {"anions_around": 4.217, "median_bond_angstrom": 1.776}, "Ta": {"anions_around": 5.4, "median_bond_angstrom": 1.926}}, "largest_force_left_ev_angstrom": 0.057, "structure_from_learned_potential": {"lattice_angstrom": [[11.679, 0.0, 0.0], [0.0, 11.679, 0.0], [0.0, 0.0, 11.679]], "sites_fractional": [["O", 0.7908, 0.6539, 0.2703], ["Ta", 0.3367, 0.8904, 0.3733], ["O", 0.3651, 0.0536, 0.375], ["O", 0.0009, 0.6571, 0.1825], ["O", 0.2463, 0.5941, 0.1621], ["Ta", 0.2924, 0.9425, 0.703], ["Ta", 0.2851, 0.2122, 0.178], ["Ta", 0.163, 0.2428, 0.8957], ["Al", 0.0117, 0.7962, 0.0934], ["O", 0.7625, 0.7909, 0.8633], ["Al", 0.0555, 0.9676, 0.8716], ["O", 0.7415, 0.6396, 0.7], ["O", 0.9332, 0.1921, 0.6577], ["O", 0.7226, 0.516, 0.0767], ["O", 0.3683, 0.7439, 0.0026], ["O", 0.4272, 0.3484, 0.809], ["Al", 0.5094, 0.4702, 0.8384], ["O", 0.7706, 0.2727, 0.9957], ["O", 0.3823, 0.1834, 0.5763], ["O", 0.1107, 0.6288, 0.8516], ["Al", 0.5015, 0.2528, 0.5073], ["Al", 0.0209, 0.5036, 0.8694], ["Al", 0.89, 0.307, 0.5757], ["O", 0.3461, 0.9345, 0.55], ["O", 0.1829, 0.0478, 0.6373], ["O", 0.4244, 0.1443, 0.1653], ["O", 0.1747, 0.1066, 0.2057], ["Al", 0.3502, 0.4271, 0.384], ["O", 0.0941, 0.6053, 0.3617], ["O", 0.7401, 0.2021, 0.245], ["O", 0.7504, 0.1712, 0.7803], ["Al", 0.4862, 0.5286, 0.5599], ["O", 0.3135, 0.8398, 0.2249], ["O", 0.7116, 0.8071, 0.5312], ["O", 0.0788, 0.1117, 0.9142], ["Ta", 0.8181, 0.124, 0.3632], ["O", 0.6211, 0.7315, 0.0684], ["Al", 0.9994, 0.5377, 0.5749], ["O", 0.0889, 0.3921, 0.2661], ["O", 0.2235, 0.4419, 0.4626], ["Al", 0.488, 0.6426, 0.3349], ["O", 0.1639, 0.2186, 0.4424], ["O", 0.359, 0.6097, 0.5828], ["O", 0.083, 0.3645, 0.8415], ["Ta", 0.2489, 0.0958, 0.4934], ["Al", 0.5774, 0.7587, 0.4993], ["Al", 0.7444, 0.6715, 0.125], ["Al", 0.6882, 0.3014, 0.7322], ["O", 0.7874, 0.3884, 0.6593], ["O", 0.854, 0.0197, 0.5283], ["O", 0.9652, 0.0971, 0.3163], ["Ta", 0.2242, 0.6207, 0.4761], ["O", 0.512, 0.5373, 0.9746], ["Al", 0.1088, 0.3575, 0.4131], ["Ta", 0.9289, 0.675, 0.3477], ["O", 0.049, 0.8878, 0.2018], ["O", 0.568, 0.6112, 0.4625], ["O", 0.12, 0.6228, 0.5922], ["O", 0.5207, 0.5387, 0.7044], ["O", 0.6168, 0.1095, 0.0859], ["O", 0.1838, 0.8967, 0.8332], ["O", 0.0587, 0.4893, 0.0287], ["O", 0.1717, 0.9793, 0.3992], ["Ta", 0.2352, 0.7187, 0.877], ["Al", 0.8013, 0.8965, 0.4562], ["O", 0.8643, 0.4904, 0.8888], ["O", 0.6559, 0.4049, 0.8444], ["O", 0.7819, 0.0103, 0.9563], ["O", 0.5424, 0.7352, 0.8315], ["O", 0.156, 0.7585, 0.0311], ["Ta", 0.5794, 0.2096, 0.2124], ["O", 0.9187, 0.822, 0.4014], ["Al", 0.5739, 0.4959, 0.108], ["Ta", 0.6764, 0.7839, 0.731], ["O", 0.3437, 0.606, 0.8335], ["O", 0.5707, 0.2548, 0.6455], ["Ta", 0.4376, 0.2001, 0.7531], ["O", 0.4609, 0.3981, 0.4852], ["O", 0.8978, 0.5948, 0.481], ["O", 0.2417, 0.2768, 0.0346], ["O", 0.559, 0.3496, 0.1454], ["Ta", 0.6945, 0.1403, 0.9493], ["O", 0.4063, 0.0291, 0.7659], ["O", 0.9593, 0.9741, 0.7571], ["Al", 0.7597, 0.4202, 0.966], ["O", 0.4826, 0.7954, 0.3821], ["Ta", 0.1022, 0.5289, 0.1748], ["O", 0.5501, 0.1659, 0.8641], ["O", 0.9629, 0.5235, 0.7158], ["O", 0.0018, 0.3923, 0.5163], ["O", 0.7348, 0.9865, 0.3545], ["O", 0.5475, 0.2113, 0.3725], ["Al", 0.8163, 0.5181, 0.7426], ["Al", 0.0807, 0.0067, 0.2766], ["Ta", 0.8472, 0.0563, 0.6876], ["Al", 0.4306, 0.6765, 0.7201], ["O", 0.3576, 0.5744, 0.3609], ["Al", 0.8305, 0.8678, 0.9674], ["O", 0.9812, 0.8852, 0.9677], ["O", 0.8513, 0.7711, 0.0809], ["O", 0.2452, 0.7742, 0.4398], ["O", 0.2716, 0.2012, 0.7915], ["O", 0.5243, 0.7706, 0.6355], ["O", 0.8064, 0.2439, 0.4695], ["Al", 0.5132, 0.697, 0.9755], ["O", 0.3147, 0.7817, 0.7316], ["O", 0.534, 0.5806, 0.2162], ["Al", 0.2753, 0.7384, 0.1216], ["O", 0.3267, 0.3263, 0.2804], ["O", 0.72, 0.9456, 0.7076]]}, "structure_after_r2scan": {"lattice_angstrom": [[11.741, -0.007, -0.223], [-0.007, 11.453, -0.034], [-0.223, -0.034, 11.71]], "sites_fractional": [["O", 0.8002, 0.6827, 0.2673], ["Ta", 0.3339, 0.8929, 0.3711], ["O", 0.3412, 0.0659, 0.3634], ["O", 0.996, 0.6403, 0.1672], ["O", 0.2472, 0.5822, 0.1565], ["Ta", 0.2954, 0.9413, 0.7009], ["Ta", 0.2821, 0.1755, 0.1969], ["Ta", 0.1698, 0.2406, 0.907], ["Al", 0.0148, 0.7837, 0.0883], ["O", 0.7695, 0.7958, 0.8593], ["Al", 0.0606, 0.9639, 0.8706], ["O", 0.7401, 0.6446, 0.696], ["O", 0.9319, 0.1984, 0.6649], ["O", 0.7241, 0.524, 0.0797], ["O", 0.3697, 0.7407, 0.0025], ["O", 0.4259, 0.3549, 0.7998], ["Al", 0.5057, 0.4795, 0.8366], ["O", 0.7732, 0.2829, 0.003], ["O", 0.3752, 0.1846, 0.575], ["O", 0.1208, 0.62, 0.8505], ["Al", 0.4979, 0.2453, 0.5066], ["Al", 0.0252, 0.4968, 0.8658], ["Al", 0.8894, 0.3138, 0.5793], ["O", 0.3451, 0.9449, 0.5468], ["O", 0.181, 0.0482, 0.6422], ["O", 0.4263, 0.1263, 0.1668], ["O", 0.1631, 0.0692, 0.2003], ["Al", 0.3439, 0.418, 0.3823], ["O", 0.1059, 0.616, 0.349], ["O", 0.7355, 0.203, 0.2465], ["O", 0.7535, 0.1792, 0.7856], ["Al", 0.489, 0.5258, 0.5567], ["O", 0.3088, 0.8348, 0.2246], ["O", 0.7095, 0.8108, 0.5363], ["O", 0.0821, 0.11, 0.912], ["Ta", 0.8149, 0.1226, 0.3644], ["O", 0.6266, 0.7487, 0.0642], ["Al", 0.9977, 0.5499, 0.5725], ["O", 0.077, 0.3899, 0.2693], ["O", 0.2206, 0.4387, 0.4598], ["Al", 0.4838, 0.6422, 0.3328], ["O", 0.1435, 0.2159, 0.4469], ["O", 0.3631, 0.6073, 0.5784], ["O", 0.0924, 0.3599, 0.8355], ["Ta", 0.2353, 0.0962, 0.4971], ["Al", 0.5759, 0.7619, 0.499], ["Al", 0.747, 0.6832, 0.1229], ["Al", 0.6853, 0.3072, 0.7333], ["O", 0.7839, 0.3925, 0.6595], ["O", 0.8437, 0.0279, 0.5344], ["O", 0.9558, 0.084, 0.3123], ["Ta", 0.2255, 0.6177, 0.4726], ["O", 0.5168, 0.5419, 0.976], ["Al", 0.0973, 0.3593, 0.4156], ["Ta", 0.9454, 0.7023, 0.3348], ["O", 0.0343, 0.8482, 0.2261], ["O", 0.5664, 0.6117, 0.4607], ["O", 0.1253, 0.6255, 0.5873], ["O", 0.5261, 0.5411, 0.7008], ["O", 0.6165, 0.1155, 0.0814], ["O", 0.1881, 0.8921, 0.8323], ["O", 0.0621, 0.472, 0.0228], ["O", 0.1621, 0.972, 0.4066], ["Ta", 0.2425, 0.7157, 0.8739], ["Al", 0.7988, 0.898, 0.4616], ["O", 0.8678, 0.4938, 0.8865], ["O", 0.655, 0.4113, 0.8455], ["O", 0.7908, 0.0186, 0.9616], ["O", 0.5434, 0.7407, 0.8301], ["O", 0.1583, 0.7548, 0.0294], ["Ta", 0.5744, 0.2065, 0.2137], ["O", 0.9255, 0.8411, 0.4151], ["Al", 0.5765, 0.4996, 0.1119], ["Ta", 0.6752, 0.7905, 0.7305], ["O", 0.3545, 0.6027, 0.8282], ["O", 0.57, 0.2517, 0.6448], ["Ta", 0.4379, 0.2016, 0.7533], ["O", 0.4591, 0.3932, 0.4826], ["O", 0.9153, 0.6134, 0.4635], ["O", 0.2373, 0.2549, 0.0579], ["O", 0.5535, 0.354, 0.1562], ["Ta", 0.699, 0.148, 0.9525], ["O", 0.4147, 0.0231, 0.7631], ["O", 0.9565, 0.9694, 0.7598], ["Al", 0.7618, 0.4308, 0.9658], ["O", 0.4802, 0.7998, 0.3811], ["Ta", 0.1021, 0.5179, 0.1698], ["O", 0.5539, 0.1734, 0.8634], ["O", 0.9621, 0.5315, 0.7125], ["O", 0.9986, 0.4002, 0.5199], ["O", 0.7282, 0.9843, 0.356], ["O", 0.5475, 0.2006, 0.3752], ["Al", 0.8175, 0.5246, 0.7412], ["Al", 0.067, 0.9859, 0.2836], ["Ta", 0.8461, 0.0622, 0.6941], ["Al", 0.4334, 0.6777, 0.7141], ["O", 0.3577, 0.567, 0.3566], ["Al", 0.8386, 0.8744, 0.9646], ["O", 0.9901, 0.8905, 0.9747], ["O", 0.8575, 0.7699, 0.0704], ["O", 0.2537, 0.7748, 0.4404], ["O", 0.2837, 0.1915, 0.8151], ["O", 0.5212, 0.7766, 0.632], ["O", 0.814, 0.2502, 0.4654], ["Al", 0.5176, 0.7039, 0.9745], ["O", 0.313, 0.7774, 0.7261], ["O", 0.5347, 0.5972, 0.2099], ["Al", 0.278, 0.7281, 0.1197], ["O", 0.3151, 0.3042, 0.2907], ["O", 0.7142, 0.9554, 0.7108]]}, "run_times": ["r²SCAN and HSE06 on the channel's crystal in our DFT code (8 atoms): 26 s on 16 vCPUs (Intel Xeon).", "melt, quench and vibrations of the glass with PET-MAD, 6 runs (110 atoms): 2,132 to 2,252 s each on 4 vCPUs (AMD EPYC).", "r²SCAN relaxation of the glass in our DFT code, 6 runs (110 atoms): 205 to 323 s each on 16 vCPUs (AMD EPYC, Intel Xeon).", "levels of the glass in our DFT code, once with HSE06 and twice with dielectric-dependent PBE0, 6 runs (110 atoms): 183 to 778 s each on 16 vCPUs (AMD EPYC, Intel Xeon).", "melt and quench of the insulator on the channel with PET-MAD, 10 runs (220 atoms): 683 to 1,716 s each on 16 vCPUs (AMD EPYC, Intel Xeon).", "r²SCAN relaxation of the stack in our DFT code, 10 runs (220 atoms): 88 to 521 s each on 16 vCPUs (AMD EPYC, Intel Xeon)."]}